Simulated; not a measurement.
{"formula": "Mn2Nb3VO12", "space_group": "Pc", "property": "band gap", "method": {"name": "HSE06, without phonons or spin–orbit coupling", "program": "dft", "known_error": "In our tests on 44 magnetic insulators of 3d metals, HSE06 missed the measured gap, mostly an edge of absorption, by 0.7 eV on average, and was usually too wide."}, "notes": ["The least direct gap is taken within one spin.", "HSE06's band edges were sought on its k-mesh, at points where the ground state's bands lie at or near their edges, and where its own levels pointed to a narrower gap. So a place that symmetry doesn't fix is usually taken from those bands, and is only rough.", "Coordinates of k are in the reciprocal axes of the conventional cell.", "The remaining notes are on the crystal's structure and ground state.", "r²SCAN+U can choose the wrong magnetic order, or give one to a crystal that really has none."], "caution": "The crystal's structure or ground state is in some doubt; see the notes after the results.", "structure": {"cell": {"a": 5.746, "b": 5.011, "c": 15.339, "beta": 111.32}, "sites": [["Mn", "2a", 0, 0.0055, 0], ["Mn", "2a", 0.3647, 0.4969, 0.5016], ["Nb", "2a", 0.0193, 0.4957, 0.1628], ["Nb", "2a", 0.3366, 0.012, 0.8359], ["Nb", "2a", 0.7088, 0.486, 0.3356], ["V", "2a", 0.6589, 0.0053, 0.659], ["O", "2a", 0.055, 0.1654, 0.2447], ["O", "2a", 0.1388, 0.3534, 0.0789], ["O", "2a", 0.2193, 0.1593, 0.9194], ["O", "2a", 0.3113, 0.3419, 0.7543], ["O", "2a", 0.3962, 0.1439, 0.5878], ["O", "2a", 0.4898, 0.3068, 0.4009], ["O", "2a", 0.5726, 0.1511, 0.2509], ["O", "2a", 0.6737, 0.2954, 0.0995], ["O", "2a", 0.685, 0.1953, 0.9006], ["O", "2a", 0.7942, 0.3298, 0.7408], ["O", "2a", 0.8696, 0.1827, 0.5978], ["O", "2a", 0.9917, 0.339, 0.418]], "relaxed_in": "r²SCAN+U (U = 1.7 eV on Mn and 1 eV on V)", "starting_structure": "a calculated one from the Open Quantum Materials Database"}, "values": {"band_gap_eV": 2.25, "gap_type": "indirect", "valence_top_at": "near k = (0.29, 0.38, −0.33)", "conduction_bottom_at": "near k = (0.48, 0.21, −0.02)", "least_direct_gap_eV": 2.29, "least_direct_gap_at": "near k = (0.37, 0.33, −0.22)", "sizes_of_the_largest_moments_within_atomic_spheres_μB": {"Mn": 4.19, "V": 0.15}}, "ground_state": {"method": "r²SCAN+U", "program": "dft", "energy_above_hull_meV_per_atom": 10, "band_gap_eV": 1.35, "magnetic_order": "ferromagnetic", "kind_of_order_is_decided_in_this_method": false}, "notes_on_the_results": {"notes": ["Both edges belong to the majority spin.", "The remaining notes are on the crystal's structure and ground state.", "The magnetic order is undecided, since the lowest states are too close to rank with confidence.", "The gap depends on the order: in r²SCAN+U and on the same k-points, another state, with opposed spins and no net moment, has a gap that is 0.07 eV wider."]}, "run_times": {"this_property": ["HSE06 single point with band energies (36 atoms, 18 k-points, bands at 9 k-points, spin-polarised): 3.5 min on 16 vCPUs (Intel Xeon)."]}}